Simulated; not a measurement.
{"formula": "Fe4CoGe2", "space_group": "R-3m", "property": "orbital make-up of the electronic states", "method": {"name": "r²SCAN, with Löwdin's projections of the states", "program": "our DFT code", "known_error": "In our tests on 61 crystals, our DFT code and VASP agreed within 0.05 eV on a centre and 1 point on a share nine times in ten, but another choice of orbitals often changes a share by 10 to 60% of itself, and typically moves a centre by 0.1 eV, or by 0.3 for an early metal's d and 0.7 for a metal's p."}, "notes": ["Our DFT code projects the states on free atoms' orbitals, made orthogonal by Löwdin's method, and our own script averages over energy, so counts and shares are approximate.", "A shell's centre is the mean energy of the middle 80% of its filled states, over all its element's atoms, and its marks are the means around their 10% and 90% points. Its count includes its share of the bonds, so a formally empty shell has one too.", "Energies are from the Fermi level, and states are counted down to −12 eV, or −17 for Ge 4s and Ge 4p. A shell may have gaps between its marks, so its centre is a mean and needn't be a level. Weight in a distant band can pull a mark far out, and the centre too.", "Densities of states are of both spins, and are converged to about 5%, except beside narrow peaks and in dips. Those at the Fermi level are averaged over about 0.1 eV, so beside a steep edge they take in its tail.", "The rest of the states lies in shells that aren't named, such as most elements' outer s, or in no orbital, as between the atoms. Most metals' empty p shells aren't projected on, so their neighbours' counts and shares take in part of that weight.", "The remaining notes are on the crystal's structure and ground state.", "r²SCAN puts the magnetic metals Cr, Fe and Co too low in energy beside many of their compounds, so one that has been made can seem unstable, most of all where that element is among its competing phases.", "r²SCAN can give a metal moments that are too large, or that the real one lacks, and can choose the wrong order."], "values": {"filled_shells": {"Fe 3d": {"electrons_per_atom": 6.8, "centre_eV": -2.66, "lower_mark_eV": -4.8, "upper_mark_eV": -0.9}, "Co 3d": {"electrons_per_atom": 8.0, "centre_eV": -2.1, "lower_mark_eV": -4.3, "upper_mark_eV": -0.6}, "Ge 4s": {"electrons_per_atom": 1.5, "centre_eV": -9.81, "lower_mark_eV": -11.9, "upper_mark_eV": -4.1}, "Ge 4p": {"electrons_per_atom": 3.2, "centre_eV": -4.61, "lower_mark_eV": -7.5, "upper_mark_eV": -1.6}}, "states_at_the_fermi_level_per_eV_per_atom": 0.53, "mean_states_per_eV_per_atom_in_ranges_from_the_fermi_level": {"−1.5 to 0 eV": 0.92, "−0.3 to 0 eV": 0.56, "0 to 0.3 eV": 0.52, "0 to 1.5 eV": 0.54}, "shares_at_the_fermi_level_percent": {"Fe 3d": 53, "Co 3d": 25, "Ge 4p": 12, "Ge 4s": 2, "the rest": 8}, "states_at_the_fermi_level_per_eV_per_atom_of_its_element": {"Fe 3d": 0.49, "Co 3d": 0.93, "Ge 4s": 0.044, "Ge 4p": 0.22}}, "structure": {"cell": {"a": 4.052, "c": 17.918}, "sites": [["Fe", "6c", 0, 0, 0.1363], ["Fe", "6c", 0, 0, 0.4324], ["Co", "3a", 0, 0, 0], ["Ge", "6c", 0, 0, 0.2768]], "relaxed_in": "r²SCAN", "starting_structure": "a calculated one from the Alexandria database"}, "ground_state": {"method": "r²SCAN", "program": "our DFT code", "energy_above_hull_meV_per_atom": 100, "magnetic_order": "ferromagnetic"}, "notes_on_the_results": {"notes": ["Within 1.5 eV of the Fermi level the density of states, per eV and atom and averaged over about 0.1 eV, is highest (1.55) at −1.35 eV. Within 1.5 eV of the Fermi level it is lowest (0.32) at +0.65 eV."]}, "run_times": {"this_property": ["Our DFT code, r²SCAN single point with density of states (7 atoms, 10×10×10 k-mesh, 19×19×19 k-mesh for the density of states, spin-polarised): 54 s on 16 vCPUs (AMD EPYC)."]}}